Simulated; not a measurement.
{"material": "amorphous SiO₂/largely crystalline HfO₂ with an oxide layer of 75% Ti and 25% Be", "family": "dipole layers between amorphous silica and largely crystalline hafnia", "design": {"dopant": "Ti", "codopant": "Be", "share": 25}, "added_cations_1e14_per_cm2": {"Be": 1.81, "Ti": 5.44}, "method": "Learned potentials made this structure. NEP89 quenched the two films, and PET-MAD relaxed them, and then, with every mass set to 25 u, melted the middle of the stack at 5000 K, held it at 3200 K for 4.5 ps, cooled it to 1400 K in 9 ps and then to 100 K, and relaxed it. r²SCAN at 500 eV (PAW, Γ point, dipole correction) then relaxed it for up to 12 steps, towards 0.12 eV/Å. Atoms tagged 0 stayed where the potentials put them, and those tagged 2 moved as one body. The undoped stacks' and crystalline oxides' values were calculated beforehand in the DFT code, with the same PAW files. A threshold shift is the vacuum step of a blank, which is the same stack with a layer of HfO₂, less this stack's.", "check_against_measurements": "This method missed its check: for six elements, differences between mean shifts were 0.32 V off, where 0.25 was allowed and predicting no change gives 0.44. That supports a large change's direction, and not its size. The other quantities are unchecked. No measured shift was compared for Be. Measured with Ti alone, in other stacks: about +0.25 V for 1 nm of its oxide (Maeng et al., Applied Physics Letters 96, 082905, 2010).", "limits": "There is no silicon channel, gate metal or fixed charge, and the layer was put at the interface by hand. The potentials have no explicit long-range electrostatics. PET-MAD's energies favour large dipoles more than r²SCAN's do, so it probably exaggerates differences between layers. The slab's free faces can set its gap. The melt's height is fixed by an assumed volume for each oxide, which the added thickness mostly repeats.", "note": "This is one small glass. Its step scatters from glass to glass by 0.6 to 1.2 V, depending on the layer, so only the mean of many is a prediction. A state's shares are as the DFT code divides it among the atoms, and another division would give other shares.", "zero_of_the_shifts": "The blank only adds HfO₂ to HfO₂, which should shift nothing, yet its vacuum step lies 0.26 ± 0.05 V from that of the stack with no layer, for an unknown cause. So the zero of these shifts is unsure by about that much, and those from the blank were mostly more negative than the measured ones. This layer's mean shift is negative from the blank and positive from the stack with no layer, so the calculation doesn't show which way it moves a threshold.", "threshold_shift_of_all_cells_V": {"mean": -0.066, "standard_error": 0.066, "cells": 126, "mean_from_the_stack_with_no_layer": 0.199}, "r2SCAN": {"vacuum_step_hafnia_less_silica_eV": -1.036, "slab_gap_eV": 3.247, "highest_filled_state_shares": {"Si": 0.0, "O": 0.95, "Hf": 0.05, "Ti": 0.0, "Be": 0.0}, "lowest_empty_state_shares": {"Si": 0.01, "O": 0.18, "Hf": 0.01, "Ti": 0.8, "Be": 0.0}, "threshold_shift_V": -0.759, "largest_force_left_eV_per_angstrom": 0.111, "dopants": {"Be": {"effective_coordination_number": 3.34, "oxygen_bond_angstrom": 1.628, "share_of_its_oxygens_on_Si": 0.29, "share_of_its_oxygens_on_Hf": 0.71}, "Ti": {"effective_coordination_number": 4.06, "oxygen_bond_angstrom": 1.85, "share_of_its_oxygens_on_Si": 0.29, "share_of_its_oxygens_on_Hf": 0.58}}, "Si_O_Si_bridges": 44, "oxygens_on_one_Si": 8, "O_O_bonds": 0}, "structure_from_the_learned_potentials": {"cell_angstrom": [10.5, 10.5, 29.0], "elements": "Si O O Si O O Si O O O O O O O O O O O Si Si O Si O O O O Si Si O O Si O O Si Si O Si O Si Si O O O O Si Si O O O O O O O Si Si O O O Si Si Si O O Si O O O Si O O O Si O O O O Hf O O O O Hf O O O O Hf O O O O O O Hf O Hf O O Hf O O O O Hf Hf Hf Hf Hf O Hf Hf Hf Hf O Hf Hf Hf O Hf O O O O Hf O Hf O O O O O O O O O O Hf O O Hf O Hf O O O O Ti Be O Ti O O O Ti Ti Ti O O O Be O Ti O O O O", "tags": "0010011010001101100100001001101110110010011110000110110111001001011101011112112111121122221212222122122211212111212211221112211122121222112221121111111111111111111111", "positions_angstrom": [[9.808, 4.388, 6.271], [6.827, 3.411, 8.065], [9.721, 6.556, 12.214], [0.954, 9.727, 6.718], [6.502, 7.398, 5.722], [4.671, 6.823, 10.351], [2.902, 4.424, 9.313], [2.878, 5.903, 8.627], [8.577, 7.549, 10.068], [0.759, 0.532, 5.733], [5.803, 4.938, 6.274], [9.678, 7.114, 7.726], [6.712, 6.271, 12.107], [3.64, 1.436, 11.85], [9.866, 4.404, 7.886], [3.084, 8.457, 9.285], [9.22, 1.198, 12.133], [4.779, 7.23, 7.559], [6.358, 0.833, 6.706], [8.787, 10.326, 11.369], [8.28, 4.0, 5.877], [10.03, 7.358, 6.163], [0.396, 3.266, 5.778], [7.738, 0.859, 7.605], [6.656, 4.456, 10.35], [0.888, 8.255, 6.037], [6.811, 3.658, 6.468], [9.875, 7.699, 11.064], [10.397, 5.466, 16.948], [4.859, 0.7, 7.422], [0.034, 3.987, 9.266], [1.187, 7.961, 14.532], [4.963, 3.838, 12.06], [3.263, 0.778, 7.857], [5.861, 3.399, 9.391], [2.822, 4.49, 10.914], [3.914, 7.117, 8.903], [10.159, 9.804, 7.74], [5.078, 2.164, 11.889], [6.037, 6.415, 6.918], [4.265, 3.652, 8.884], [9.951, 3.719, 12.473], [5.793, 2.06, 10.401], [1.568, 3.633, 8.88], [4.266, 7.257, 11.904], [0.844, 1.93, 6.583], [7.196, 6.24, 8.076], [6.655, 10.052, 5.725], [10.175, 5.834, 5.596], [1.193, 2.024, 11.375], [0.15, 5.152, 10.398], [2.39, 1.992, 7.146], [0.747, 7.764, 10.223], [2.406, 1.076, 10.879], [7.415, 8.677, 6.12], [9.8, 9.125, 11.812], [9.665, 2.844, 10.037], [3.074, 1.101, 9.416], [9.21, 0.554, 8.252], [8.287, 7.394, 8.494], [10.11, 2.405, 11.54], [6.299, 2.237, 5.862], [8.869, 8.301, 5.475], [2.089, 8.585, 10.557], [10.222, 1.77, 7.783], [7.234, 3.9, 13.127], [7.382, 9.685, 11.796], [6.47, 4.68, 11.963], [7.6, 8.695, 7.762], [8.95, 0.195, 9.798], [2.43, 9.941, 7.386], [0.063, 5.164, 12.042], [6.206, 5.416, 19.913], [6.55, 8.379, 16.638], [7.77, 5.816, 17.566], [6.255, 9.047, 23.514], [4.395, 6.708, 16.123], [8.342, 8.448, 19.004], [2.757, 9.049, 23.515], [8.075, 0.24, 17.841], [4.163, 7.784, 17.769], [9.828, 9.468, 18.182], [8.256, 3.268, 17.669], [4.502, 6.644, 21.511], [3.589, 2.774, 16.696], [9.761, 0.207, 19.856], [4.5, 2.646, 23.087], [9.753, 6.608, 23.472], [1.003, 9.368, 21.702], [2.753, 3.795, 23.525], [5.246, 8.38, 12.523], [6.251, 1.353, 23.458], [2.548, 5.852, 16.414], [2.754, 10.484, 21.982], [0.996, 1.398, 21.502], [6.255, 10.484, 21.985], [4.499, 1.393, 21.502], [0.895, 3.316, 17.951], [9.755, 10.488, 21.988], [9.755, 9.051, 23.52], [0.824, 7.924, 18.551], [4.504, 9.366, 21.696], [8.004, 1.397, 21.506], [4.505, 7.9, 23.092], [1.006, 1.704, 19.375], [8.007, 1.722, 19.238], [1.001, 2.646, 23.092], [6.428, 4.14, 17.133], [6.248, 3.795, 23.515], [2.712, 4.202, 17.818], [7.814, 6.594, 19.447], [0.811, 7.183, 16.367], [8.006, 7.9, 23.093], [2.906, 8.014, 19.956], [6.252, 5.235, 21.991], [2.752, 5.235, 21.998], [4.472, 6.6, 19.427], [3.171, 0.495, 14.852], [1.004, 7.902, 23.097], [9.752, 1.356, 23.463], [4.674, 5.141, 17.816], [2.726, 0.301, 19.895], [4.552, 10.404, 18.099], [9.754, 5.238, 21.999], [8.007, 6.646, 21.51], [2.721, 9.308, 18.452], [9.724, 2.732, 19.61], [6.353, 0.369, 19.893], [8.004, 4.12, 21.705], [8.008, 9.369, 21.7], [3.23, 3.302, 14.028], [2.754, 6.607, 23.468], [9.515, 5.426, 19.726], [2.749, 1.353, 23.453], [1.003, 4.122, 21.71], [6.257, 6.604, 23.463], [6.431, 9.445, 18.363], [1.017, 0.207, 18.011], [4.499, 4.117, 21.7], [8.002, 2.649, 23.092], [9.751, 3.797, 23.524], [4.518, 1.503, 19.384], [2.571, 5.568, 19.599], [1.0, 6.649, 21.514], [4.107, 6.053, 12.988], [9.429, 8.089, 16.514], [4.055, 2.096, 15.051], [6.521, 2.908, 14.036], [4.023, 8.16, 14.861], [2.561, 9.156, 14.81], [2.941, 2.774, 19.342], [2.105, 8.877, 16.561], [7.66, 7.779, 14.257], [9.747, 4.308, 18.198], [6.993, 8.023, 12.605], [3.07, 4.588, 12.701], [1.395, 5.29, 12.933], [6.014, 2.983, 15.525], [1.787, 10.097, 10.992], [1.642, 7.04, 19.871], [6.038, 7.929, 19.572], [7.679, 7.215, 15.994], [6.171, 5.836, 15.725], [5.656, 1.761, 13.356], [2.796, 7.942, 11.858], [6.051, 2.655, 18.693]]}, "structure_after_r2SCAN": {"cell_angstrom": [10.5, 10.5, 29.0], "elements": "Si O O Si O O Si O O O O O O O O O O O Si Si O Si O O O O Si Si O O Si O O Si Si O Si O Si Si O O O O Si Si O O O O O O O Si Si O O O Si Si Si O O Si O O O Si O O O Si O O O O Hf O O O O Hf O O O O Hf O O O O O O Hf O Hf O O Hf O O O O Hf Hf Hf Hf Hf O Hf Hf Hf Hf O Hf Hf Hf O Hf O O O O Hf O Hf O O O O O O O O O O Hf O O Hf O Hf O O O O Ti Be O Ti O O O Ti Ti Ti O O O Be O Ti O O O O", "tags": "0010011010001101100100001001101110110010011110000110110111001001011101011112112111121122221212222122122211212111212211221112211122121222112221121111111111111111111111", "positions_angstrom": [[9.808, 4.388, 6.271], [6.827, 3.411, 8.065], [9.77, 6.629, 12.192], [0.954, 9.727, 6.718], [6.502, 7.398, 5.722], [4.706, 6.764, 10.298], [2.914, 4.438, 9.341], [2.878, 5.903, 8.627], [8.538, 7.602, 10.081], [0.759, 0.532, 5.733], [5.803, 4.938, 6.274], [9.678, 7.114, 7.726], [6.639, 6.418, 12.017], [3.651, 1.663, 11.849], [9.866, 4.404, 7.886], [3.098, 8.471, 9.289], [9.186, 1.323, 12.152], [4.779, 7.23, 7.559], [6.358, 0.833, 6.706], [8.701, 10.499, 11.35], [8.28, 4.0, 5.877], [10.03, 7.358, 6.163], [0.396, 3.266, 5.778], [7.738, 0.859, 7.605], [6.664, 4.564, 10.266], [0.888, 8.255, 6.037], [6.811, 3.658, 6.468], [9.838, 7.816, 11.091], [10.335, 5.967, 16.415], [4.859, 0.7, 7.422], [0.058, 4.05, 9.269], [1.177, 8.4, 14.077], [5.017, 4.005, 12.059], [3.263, 0.778, 7.857], [5.868, 3.456, 9.38], [2.846, 4.527, 10.944], [3.914, 7.117, 8.903], [10.159, 9.804, 7.74], [5.116, 2.327, 11.902], [6.037, 6.415, 6.918], [4.265, 3.652, 8.884], [10.104, 3.799, 12.471], [5.831, 2.162, 10.43], [1.582, 3.636, 8.911], [4.326, 7.27, 11.837], [0.844, 1.93, 6.583], [7.196, 6.24, 8.076], [6.655, 10.052, 5.725], [10.175, 5.834, 5.596], [1.16, 1.946, 11.331], [0.209, 5.255, 10.365], [2.39, 1.992, 7.146], [0.675, 8.025, 10.231], [2.466, 1.095, 10.922], [7.415, 8.677, 6.12], [9.548, 9.196, 11.868], [9.665, 2.951, 10.062], [3.054, 1.042, 9.429], [9.21, 0.554, 8.252], [8.287, 7.394, 8.494], [10.134, 2.479, 11.542], [6.299, 2.237, 5.862], [8.869, 8.301, 5.475], [2.135, 8.595, 10.589], [10.222, 1.77, 7.783], [7.375, 4.014, 12.941], [7.201, 10.012, 11.542], [6.519, 4.823, 11.869], [7.6, 8.695, 7.762], [9.06, 0.289, 9.809], [2.43, 9.941, 7.386], [0.146, 5.263, 12.013], [6.274, 6.036, 19.38], [6.639, 9.024, 16.128], [7.81, 6.435, 17.114], [6.314, 9.671, 22.999], [4.336, 7.101, 15.586], [8.404, 9.086, 18.537], [2.816, 9.674, 23.001], [8.163, 0.859, 17.341], [4.177, 8.286, 17.183], [9.911, 10.052, 17.67], [8.326, 3.857, 17.223], [4.561, 7.268, 20.997], [3.814, 3.01, 16.798], [9.844, 0.799, 19.346], [4.559, 3.27, 22.573], [9.812, 7.232, 22.958], [1.063, 9.993, 21.188], [2.812, 4.419, 23.011], [5.195, 8.574, 12.188], [6.31, 1.977, 22.944], [2.507, 6.29, 16.019], [2.813, 11.108, 21.468], [1.055, 2.022, 20.988], [6.315, 11.108, 21.471], [4.558, 2.018, 20.987], [0.973, 3.871, 17.462], [9.814, 11.112, 21.474], [9.814, 9.676, 23.006], [0.816, 8.452, 18.106], [4.564, 9.991, 21.182], [8.063, 2.021, 20.992], [4.564, 8.524, 22.578], [1.057, 2.267, 18.895], [8.068, 2.32, 18.774], [1.06, 3.27, 22.578], [6.502, 4.751, 16.81], [6.307, 4.419, 23.001], [2.773, 4.74, 17.537], [7.885, 7.233, 18.967], [0.792, 7.65, 15.915], [8.065, 8.524, 22.578], [2.966, 8.622, 19.417], [6.311, 5.859, 21.477], [2.811, 5.86, 21.483], [4.534, 7.221, 18.9], [3.251, 0.907, 14.712], [1.063, 8.526, 22.583], [9.811, 1.98, 22.948], [4.678, 5.669, 17.358], [2.806, 0.889, 19.35], [4.639, 10.955, 17.55], [9.813, 5.862, 21.484], [8.066, 7.27, 20.996], [2.826, 9.894, 17.903], [9.796, 3.323, 19.153], [6.386, 0.982, 19.368], [8.063, 4.744, 21.191], [8.067, 9.993, 21.186], [3.3, 3.617, 14.144], [2.813, 7.231, 22.954], [9.581, 6.032, 19.223], [2.809, 1.977, 22.939], [1.062, 4.746, 21.196], [6.316, 7.229, 22.948], [6.541, 10.073, 17.857], [1.095, 0.773, 17.499], [4.558, 4.742, 21.186], [8.061, 3.273, 22.578], [9.81, 4.421, 23.01], [4.529, 2.142, 18.79], [2.62, 6.167, 19.116], [1.059, 7.273, 21.0], [4.195, 6.222, 13.106], [9.461, 8.648, 16.057], [4.206, 2.38, 15.063], [6.614, 3.133, 13.928], [3.983, 8.65, 14.418], [2.527, 9.614, 14.374], [2.91, 3.412, 19.112], [2.032, 9.362, 16.102], [7.702, 8.181, 13.817], [9.817, 4.853, 17.751], [6.965, 8.265, 12.229], [3.119, 4.763, 12.738], [1.45, 5.449, 12.937], [6.066, 3.415, 15.349], [2.065, 10.065, 11.266], [1.663, 7.681, 19.368], [6.087, 8.536, 19.02], [7.705, 7.769, 15.607], [6.187, 6.367, 15.329], [5.71, 1.949, 13.363], [2.764, 7.688, 11.737], [6.165, 3.312, 18.364]]}, "run_times": ["melt and quench of 2 cells with the learned potential PET-MAD, 64 runs (166 atoms): 2,324 to 5,666 s each on 4 vCPUs (AMD EPYC, Intel Xeon).", "r²SCAN relaxation, 128 runs (166 atoms): 115 to 806 s each on 16 vCPUs (AMD EPYC, Intel Xeon).", "HSE06 single point, 4 runs (166 atoms): 637 to 804 s each on 16 vCPUs (AMD EPYC, Intel Xeon)."]}